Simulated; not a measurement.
{"formula": "PdZrF6", "space_group": "R-3", "property": "lattice thermal conductivity", "of": {"temperature_K": 300}, "method": {"name": "the phonons' Boltzmann equation with three-phonon, four-phonon and isotope scattering but none by spins, and wave-like tunnelling between branches, on forces from r²SCAN", "program": "The DFT code, phono3py 4.13 and FourPhonon 1.3, with our own scripts for the force constants", "known_error": "In our test of r²SCAN near 300 K on 7 crystals with such strongly damped phonons, it was typically a factor of 1.4 from the measured value, and mostly too low. None of those was a metal or a magnet, or held hydrogen."}, "notes": ["The crystal is taken as perfectly ordered, and any mixing of its elements on one kind of site, as in a solid solution, would usually lower the conductivity, and greatly if their masses differ widely.", "The conductivity is a mean over directions, for the perfect lattice as it is at 0 K, whether or not that survives to this temperature.", "The force constants were fitted to the forces in 84 randomly displaced supercells, with Born charges found by perturbation theory with PBEsol+U, on the crystal as relaxed in that, with a U of 3.5 eV on Pd.", "The strongest bonds set the cubic forces' share, which says little of a loosely held atom.", "The carriers' medians are weighted by the heat that each mode carries, and that of the free path needn't be the product of the other two. These medians follow whichever modes still carry the heat, so more scattering can raise them.", "Branches are counted from the lowest at each wavevector.", "The phonons' mesh has 1,089 wavevectors, and a listed mode's share of the heat is that of all its equivalent wavevectors together. The modes nearest Γ also stand for the longer waves that the mesh misses, so their shares, and those of the lowest frequencies, depend on the mesh. The four-phonon rates are sampled at random, so the lifetime and share of a mode that is scattered mostly that way can be far off.", "Tunnelling between branches is in the conductivity, and is left out of the shares of the heat and of the medians.", "The grains' walls are taken to scatter every phonon. The values by axis within one grain have the bulk crystal's tunnelling.", "The heat capacity and the diffusivity too are the vibrations' alone.", "Wavevectors q are in the reciprocal axes of the conventional cell.", "The remaining notes are on the crystal's structure and ground state.", "r²SCAN can choose the wrong magnetic order, or give one to a crystal that really has none."], "caution": "Some of these results are doubtful; see the notes after them.", "structure": {"cell": {"a": 5.379, "c": 14.744}, "sites": [["Pd", "3a", 0, 0, 0], ["Zr", "3b", 0, 0, 0.5], ["F", "18f", 0.0121, 0.3808, 0.2461]], "relaxed_in": "r²SCAN", "starting_structure": "a calculated one from the Materials Project"}, "values": {"conductivity_W_per_m_K": 3.2, "conductivity_by_axis_W_per_m_K": {"a": 2.8, "b": 2.8, "c": 4.1}, "isotopically_pure_conductivity_W_per_m_K": 3.2, "conductivity_in_100_nm_grains_W_per_m_K": 2.7, "conductivity_by_axis_within_one_100_nm_grain_W_per_m_K": {"a": 2.4, "b": 2.4, "c": 3.3}, "frequency_below_which_heat_is_carried_in_100_nm_grains_cm-1": {"50%": 52, "90%": 126}, "percent_of_heat_by_the_lowest_three_branches_in_100_nm_grains": 84, "lattice_thermal_diffusivity_mm2_per_s": 1.4, "isochoric_heat_capacity_MJ_per_m3_K": 2.3, "heat_carriers": {"median_free_path_nm": 12, "median_speed_km_per_s": 2.4, "median_lifetime_ps": 4.9, "percent_of_heat_capacity_that_carries_half_the_heat": 2.4}, "frequency_below_which_heat_is_carried_cm-1": {"50%": 47, "90%": 111}, "percent_of_heat_by_frequency_cm-1": {"0 to 20": 14, "20 to 40": 26, "40 to 60": 27, "60 to 80": 16, "80 to 100": 5, "100 to 120": 3, "120 to 140": 3, "140 to 160": 1, "160 to 180": 1, "over 180": 5}, "percent_of_heat_by_branch": {"1": 38, "2": 32, "3": 16, "4": 2, "5": 1, "6": 2, "7 to 24": 9}, "modes_that_carry_the_most_heat": [{"branch": 1, "at": "q = (1/11, 0, 0)", "equivalent_wavevectors": 6, "frequency_cm-1": 11, "speed_km_per_s": 2.5, "lifetime_ps": 50, "percent_of_heat": 3.4}, {"branch": 2, "at": "q = (1/11, 0, 0)", "equivalent_wavevectors": 6, "frequency_cm-1": 14, "speed_km_per_s": 3.0, "lifetime_ps": 31, "percent_of_heat": 3.0}, {"branch": 2, "at": "q = (0, 1/11, 1/3)", "equivalent_wavevectors": 6, "frequency_cm-1": 19, "speed_km_per_s": 3.1, "lifetime_ps": 28, "percent_of_heat": 2.9}, {"branch": 3, "at": "q = (1/11, 0, 0)", "equivalent_wavevectors": 6, "frequency_cm-1": 21, "speed_km_per_s": 3.7, "lifetime_ps": 15, "percent_of_heat": 2.2}, {"branch": 1, "at": "q = (0, 1/11, 1/3)", "equivalent_wavevectors": 6, "frequency_cm-1": 16, "speed_km_per_s": 2.2, "lifetime_ps": 40, "percent_of_heat": 2.1}, {"branch": 3, "at": "q = (0, 0, 1/3)", "equivalent_wavevectors": 2, "frequency_cm-1": 25, "speed_km_per_s": 3.3, "lifetime_ps": 22, "percent_of_heat": 1.2}, {"branch": 3, "at": "q = (1/11, 0, 1/3)", "equivalent_wavevectors": 6, "frequency_cm-1": 33, "speed_km_per_s": 3.6, "lifetime_ps": 7.8, "percent_of_heat": 1.1}, {"branch": 2, "at": "q = (1/11, 1/11, 1/3)", "equivalent_wavevectors": 6, "frequency_cm-1": 24, "speed_km_per_s": 3.0, "lifetime_ps": 13, "percent_of_heat": 1.0}], "heat_capacity_weighted_anharmonic_linewidth_percent_of_frequency": 4.4, "cubic_forces_at_classical_thermal_displacements_percent_of_harmonic": 22, "four_phonon_percent_of_heat_carrying_phonons_scattering": 23, "tunnelling_percent_of_conductivity": 10}, "ground_state": {"method": "r²SCAN", "program": "dft", "energy_above_hull_meV_per_atom": 40, "magnetic_order": "antiferromagnetic"}, "notes_on_the_results": {"notes": ["The forces are those of the antiferromagnetic state that was calculated, at 0 K. Its spins then have less symmetry than the crystal, so the fit averages the force constants over their domains, and misses the harmonic forces by 0.2%. Heat that the spins carry is left out, and so is their scattering of phonons. That scattering would lower the lattice's part, above all where the spins are disordered. In our test at 300 K, MnF₂, MnO and MnTe, and NiO and Fe₂O₃ with a U, came out at 0.7 to 1.4 times their measured conductivities, but Cr₂O₃ at 3.4 times.", "The conductivity would be 28% higher without four-phonon scattering, and 2% lower in the relaxation-time approximation.", "Our own correction for the longest sound waves, which phono3py's mesh samples poorly, gives 8% of the conductivity.", "Tunnelling isn't calculated again for the mean values without four-phonon scattering, with one isotope of each element and in grains, but is held at 0.32 W/(m K).", "By the fitted force constants, the lowest optical mode at Γ is 102 cm⁻¹, with 100% of its kinetic energy on F; and the lowest mode of the waves that double the cell, at q = (0, 1/2, 1), is 48 cm⁻¹, with 42% of its kinetic energy on Pd, 29% on Zr and 29% on F.", "At 300 K its phonons are strongly damped. Heat then also shifts their frequencies, which is left out, and can change the value by a third or more.", "A separate calculation of its harmonic spectrum, by frozen waves, found no imaginary mode at its own wavevectors.", "The remaining notes are on the crystal's structure and ground state.", "Without a U, the gap in r²SCAN of a compound with moments on an open d shell can be several times too narrow."]}, "run_times": {"this_property": ["Drawing of randomly displaced supercells: 1 s on 4 vCPUs (AMD EPYC).", "r²SCAN single point, 88 runs (spin-polarised): from 13 s (48 atoms, 6 k-points) to 44 s (80 atoms, 8 k-points) on 16 vCPUs (AMD EPYC), summing to 35 min.", "PBEsol+U single point (16 atoms, 48 k-points, spin-polarised): 16 s on 4 vCPUs (AMD EPYC).", "PBEsol+U single point (16 atoms, 168 k-points, spin-polarised): 18 s on 16 vCPUs (AMD EPYC).", "PBEsol+U relaxation (16 atoms, 48 k-points, spin-polarised, 8 steps): 18 s on 16 vCPUs (AMD EPYC).", "PBEsol+U single point with band energies, 2 runs (16 atoms, 168 k-points, spin-polarised): 24 s (bands at 146 k-points) and 28 s (bands at 95 k-points) on 16 vCPUs (AMD EPYC).", "PBEsol+U DFPT permittivity and Born charges with their ground state (16 atoms, 60 k-points, spin-polarised): 2.8 min on 16 vCPUs (AMD EPYC).", "phono3py and FourPhonon, phonon Boltzmann transport with three-phonon scattering and randomly sampled four-phonon processes, after a fit of force constants to given forces (8 atoms, 1,089 three-phonon q-points): 3.1 min on 16 vCPUs (AMD EPYC).", "Together these used 11 vCPU-hours."]}}